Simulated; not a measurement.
{"formula": "ZrSe2", "space_group": "P-3m1", "property": "the gap in a hybrid made for molecules, with unscreened exchange at long range", "method": {"name": "a long-range corrected hybrid, starting from the crystal as relaxed in r²SCAN+rVV10", "program": "dft", "settings": {"hybrid": "CAM-B3LYP"}, "run_in": "CAM-B3LYP", "as_run": ["The DFT code calculated the crystal as relaxed in r²SCAN+rVV10, with no atom moved, in CAM-B3LYP, which has 19% exact exchange at short range and 65% at long range, with parameters fitted to molecules."], "in_general": "CAM-B3LYP (Yanai et al., 2004) and LC-ωPBE (Vydrov and Scuseria, 2006) lack a crystal's screening. Spin–orbit coupling and zero-point motion are left out. Allowing for those, in our tests CAM-B3LYP's gaps were 1 to 3 eV too wide in semiconductors and main-group oxides, and LC-ωPBE's 4 to 5, reaching 5 and 7 with partly filled d shells. CAM-B3LYP was within about 1 eV in alkali halides and alkaline-earth fluorides. The DFT code gives the levels and the moments. Our own scripts find the band edges, taking levels between the k-mesh's points from a like hybrid of shorter range."}, "notes": ["The DFT code calculated the crystal as relaxed in r²SCAN+rVV10, with no atom moved, in CAM-B3LYP, which has 19% exact exchange at short range and 65% at long range, with parameters fitted to molecules."], "values": {"band_gap_by_CAM-B3LYP_in_eV": 3.47}, "structure": {"cell": {"a": 3.788, "c": 6.183}, "sites": [["Zr", "1a", 0, 0, 0], ["Se", "2d", "1/3", "2/3", 0.2537]], "relaxed_in": "r²SCAN+rVV10", "starting_structure": "a calculated one from the Materials Project"}, "notes_on_the_results": {"notes": ["Band gap (CAM-B3LYP): 3.47 eV, indirect, from Γ to L. The least direct gap is 4.32 eV, at Γ. r²SCAN+rVV10's own gap is 0.59 eV, and its least direct gap is 1.34 eV."]}, "run_times": {"this_calculation": ["CAM-B3LYP single point (3 atoms, 240 k-points): 10 s on 16 vCPUs (AMD EPYC).", "The DFT code, double-range-separated hybrid single point with band energies (3 atoms, 240 k-points, bands at 4 k-points): 20 s on 16 vCPUs (AMD EPYC).", "Together these used 8.0 vCPU-minutes."]}}